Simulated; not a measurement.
{"formula": "Ni3S", "space_group": "C2", "property": "Bader charges", "method": {"name": "r²SCAN, with Bader's analysis of the density", "program": "our DFT code", "known_error": "In our tests on over 100 crystals, our DFT code's and VASP's mean charges of an element differed by 0.01 e in the median, and by about 0.3 e at most, in perchlorates, where our DFT code's match a calculation with all the electrons."}, "notes": ["Sites are numbered by element in the order of the structure's list, and are given only where an element's atoms differ by 0.05 e or more.", "A Bader charge is not an oxidation state: in a salt it's usually smaller, and in an alloy it also counts how the atoms share the space.", "Our own script averages the atoms' charges, and gives any maximum of the density on a bond between two like atoms of a non-metal or metalloid to those atoms.", "Electrons between the atoms, as in an electride, count as an atom's unless the density has a maximum there."], "caution": "The crystal's structure or ground state is in some doubt; see the notes after the results.", "structure": {"cell": {"a": 7.258, "b": 4.097, "c": 6.403, "beta": 100.84}, "sites": [["Ni", "4c", 0.0323, 0, 0.1926], ["Ni", "4c", 0.1614, 0.5287, 0.9914], ["Ni", "4c", 0.184, 0.76, 0.5793], ["S", "4c", 0.1958, 0.2589, 0.7103]], "relaxed_in": "r²SCAN", "starting_structure": "a calculated one from the Alexandria database"}, "values": {"mean_charges_e": {"Ni": 0.23, "S": -0.7}, "charges_of_unlike_sites_e": {"Ni1": 0.19, "Ni2": 0.18, "Ni3": 0.32}, "mean_basin_volumes_Å3": {"Ni": 10.9, "S": 14.1}}, "ground_state": {"method": "r²SCAN", "program": "our DFT code", "energy_above_hull_meV_per_atom": 120, "magnetic_order": "ferromagnetic", "kind_of_order_is_decided_in_this_method": false}, "notes_on_the_results": {"notes": ["The remaining notes are on the crystal's structure and ground state.", "The magnetic order is undecided, since the lowest states are too close to rank with confidence. DFT often gives a metal weak moments that the real one lacks, so this one's may not be real."]}, "run_times": {"this_property": ["Our DFT code, r²SCAN single point with Bader charges (8 atoms, 960 k-points, spin-polarised): 1.8 min on 16 vCPUs (Intel Xeon)."]}}